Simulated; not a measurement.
{"formula": "MgRu2Sn", "space_group": "Fm-3m", "property": "plasma frequency and Fermi velocity", "method": {"name": "r²SCAN", "program": "The DFT code and BoltzTraP2 26.3.1", "known_error": "In our tests on 28 metals, its plasma frequencies missed the measured ones by 13% in the median and were mostly too high, most of all in the magnets Fe and FeSn, at 1.7 and 2.6 times the measured."}, "notes": ["BoltzTraP2 interpolated the bands from 120 irreducible k-points. The sums over the Fermi surface are at 300 K, without spin–orbit coupling. The plasma frequency is Drude's, unscreened. All electrons are taken to have one mean free path λ, which isn't calculated. Correlations that make electrons heavier are left out.", "These are the figures of the magnetic order that is given, and can change much with that order."], "caution": "The crystal's structure or ground state is in some doubt; see the notes after the results.", "structure": {"cell": {"a": 6.289}, "sites": [["Mg", "4a", 0, 0, 0], ["Ru", "8c", 0.25, 0.25, 0.25], ["Sn", "4b", 0.5, 0.5, 0.5]], "relaxed_in": "r²SCAN", "starting_structure": "a calculated one from the Open Quantum Materials Database"}, "values": {"plasma_frequency_eV": 6.48, "rms_fermi_velocity_1e5_m_per_s": 5.54, "resistivity_times_mean_free_path_1e-16_ohm_m2": 7.07, "spin_polarisation_of_current_percent": -7}, "ground_state": {"method": "r²SCAN", "program": "dft", "energy_above_hull_meV_per_atom": 41, "magnetic_order": "ferromagnetic", "kind_of_order_is_decided_in_this_method": false}, "notes_on_the_results": {"notes": ["The mean plasma frequency is 4.41 eV for the majority spin and 4.75 eV for the minority spin, which add in squares. In these sums the two spins have 0.25 and 0.57 states per eV and atom, with root-mean-square velocities of 6.86 and 4.86 × 10⁵ m/s. With one relaxation time, the current's spin polarisation is 7%, in favour of the minority spin.", "The remaining notes are on the crystal's structure and ground state.", "The magnetic order is undecided, since the lowest states are too close to rank with confidence. DFT often gives a metal weak moments that the real one lacks, so this one's may not be real."]}, "run_times": {"this_property": ["r²SCAN single point with band energies, 2 runs (4 atoms, 15×15×15 k-mesh, spin-polarised): 14 s (bands at 56 k-points) and 17 s (bands at 120 k-points) on 4 vCPUs (AMD EPYC).", "r²SCAN single point with band energies (4 atoms, 15×15×15 k-mesh, bands at 320 k-points, spin-polarised): 8 s on 16 vCPUs (AMD EPYC).", "BoltzTraP2, band interpolation and Boltzmann transport, 2 runs (4 atoms, 12 bands): 31 s (56 irreducible k-points) and 34 s (120 irreducible k-points) on 4 vCPUs (AMD EPYC).", "Together these used 8.5 vCPU-minutes."]}}